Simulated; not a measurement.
{"formula": "Yb(NH2)2", "space_group": "I4_1/amd", "property": "electric field gradients and quadrupole couplings", "method": {"name": "r²SCAN", "program": "dft", "known_error": "In our tests on 74 crystals, none a known magnet or with a U, 83 quadrupole couplings lay typically 10% from the measured ones, but small ones can be far off, and in four salts with nearly degenerate d orbitals Fe's Mössbauer splittings were mostly 1.6 to 3 times too large."}, "notes": ["The gradients are for atoms at rest. Vzz is the tensor's principal value of largest size. A coupling is the size of eQVzz/h, for the isotope's tabulated quadrupole moment Q (Stone, IAEA, INDC(NDS)-0833, 2021).", "Spin–orbit coupling is left out, which can move the gradients at and beside Yb. In our tests it moved some heavy elements' by next to nothing, and Bi's in Bi₂Se₃ by over half.", "The gradients are those of the magnetic state, whose order, uneven filling of the orbitals or slight distortion can give a site a gradient or an asymmetry that the structure's symmetry forbids. Where it makes a site's atoms differ, the largest is given. An NQR line leaves out the hyperfine field of that order, which would split it.", "Our tests had no ²H, and no ¹⁴N in a molecule. Where water or a CH₃, NH₃ or NH₄ group turns, a measured coupling is an average, and can be far smaller.", "The remaining notes are on the crystal's structure and ground state.", "r²SCAN binds trivalent Yb too weakly, by about 0.6 eV for each Yb atom beyond its usual error, and divalent YbCl₂ by 0.4, in our tests against measurement."], "caution": "Some of these results are doubtful; see the notes after them.", "structure": {"origin_choice": 2, "cell": {"a": 5.083, "c": 10.605}, "sites": [["Yb", "4a", 0, 0.75, 0.125], ["N", "8e", 0, 0.25, 0.1059], ["H", "16h", 0, 0.0908, 0.5845]], "relaxed_in": "r²SCAN", "starting_structure": "a measured one from the Crystallography Open Database"}, "values": {"sites": {"Yb": {"Vzz_1e21_V_per_m2": null}, "N": {"Vzz_1e21_V_per_m2": -7.19, "asymmetry": 0.85, "Vzz_axis": "at right angles to c", "isotope": "14N", "quadrupole_coupling_size_MHz": 3.55, "highest_NQR_line_MHz": 3.42}, "H": {"Vzz_1e21_V_per_m2": 3.61, "asymmetry": 0.08, "isotope": "2H", "quadrupole_coupling_size_MHz": 0.249, "highest_NQR_line_MHz": 0.192}}}, "ground_state": {"method": "r²SCAN", "program": "dft", "energy_above_hull_meV_per_atom": 15, "magnetic_order": "ferromagnetic", "kind_of_order_is_decided_in_this_method": false}, "notes_on_the_results": {"notes": ["In 10²¹ V/m², Vzz comes out as −5.6 (asymmetry 0.00) at Yb. That isn't given as a value, since the f shell may be partly filled, and this calculation can't be relied on for which of its orbitals are filled.", "By Löwdin's projections, N's p orbital along the axis of Vzz holds 1.70 electrons, and the two across it 1.34 each on average. These counts move charge from anions to cations, so they compare only between sites with like neighbours, and to about 0.03 electron. In our tests such counts followed large changes of a gradient, but not always those of about 10%.", "At H, a coarser mesh of k-points may change the gradient by up to a quarter, or by 0.04 × 10²¹ V/m² where it is small.", "Where the asymmetry is near 1, Vzz's sign and axis say little.", "The remaining notes are on the crystal's structure and ground state.", "The magnetic order is undecided, since no order with opposed spins was tried. DFT often gives a metal weak moments that the real one lacks, so this one's may not be real.", "r²SCAN puts ytterbium's filled 4f states too high, which often closes a gap, and then makes its magnetic order unreliable. In that functional the crystal's electrons nearly fill whole bands, so the real one may well be a semiconductor.", "Spin–orbit coupling takes the ground state's density of states at the Fermi level from 0.40 to 0.63 per eV per atom. So large a change may come from a sharp peak, and is then unreliable.", "Its moment on Yb probably comes from its 4f states lying too high, since divalent Yb has none."]}, "run_times": {"this_property": ["r²SCAN single point with electric field gradients, 2 runs (14 atoms, spin-polarised): 15 s (600 k-points) and 28 s (1,600 k-points) on 16 vCPUs (AMD EPYC).", "r²SCAN single point (14 atoms, 600 k-points, spin-polarised): 20 s on 16 vCPUs (AMD EPYC).", "Together these used 17 vCPU-minutes."]}}